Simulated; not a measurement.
{"formula": "Lu2WO6", "space_group": "P2_12_12_1", "property": "point defect", "of": {"defect": "interstitial W"}, "method": {"name": "HSE06 supercell at one k-point, with the atoms held where r²SCAN left them after a search in PBEsol, and corrected for its size", "program": "VASP 6.6.1, with our DFT code for the band gap and the permittivities, and pydefect 0.10.1 for the correction"}, "notes": ["Charges from +6 to 0 were calculated, in a supercell of 72 atoms whose images lie 10.3 Å apart. There, at one mean-value k-point, away from Γ, VASP relaxed 22 defect structures with PBEsol, and then, with r²SCAN, the best at each charge that the defect held. A relaxation stops, often at its first step in the second functional, once it is predicted to gain under 4 meV more in the first or 8 meV in the second, and that gain is counted. One that runs out of steps may have up to 50 meV left. The size correction (after Kumagai and Oba) uses a static permittivity of 17.1 to 19.3 by axis.", "Each charge's spin was chosen at a k-point that splits degenerate levels, and in PBEsol unless another came close there, so a higher one may be the true one. Only its likeliest places were calculated, so a lower one may have been missed. Only the nearest neighbours are listed, so longer bonds may be left out.", "In such a compound of W, HSE06's gap may be too wide as well as too narrow, and the levels' depths err with it.", "The remaining notes are on the crystal's structure and ground state.", "In a wide-gap oxide of Ti, V, Nb, Ta, Mo or W, the gap in r²SCAN is typically 0 to 15% below the measured edge of absorption, by our tests.", "With spin–orbit coupling a gap in r²SCAN is usually too narrow, so it needn't be nearer the real one than the gap without."], "caution": "Some of these results are doubtful; see the notes after them.", "structure": {"cell": {"a": 5.135, "b": 8.94, "c": 9.753}, "sites": [["Lu", "4a", 0.0147, 0.1038, 0.4674], ["Lu", "4a", 0.04, 0.2194, 0.8736], ["W", "4a", 0.0376, 0.4948, 0.3448], ["O", "4a", 0.09, 0.8421, 0.032], ["O", "4a", 0.1778, 0.6381, 0.8182], ["O", "4a", 0.1776, 0.9543, 0.302], ["O", "4a", 0.1975, 0.6412, 0.2345], ["O", "4a", 0.2345, 0.1155, 0.0699], ["O", "4a", 0.2468, 0.5896, 0.4955]], "relaxed_in": "r²SCAN", "starting_structure": "a calculated one from the Alexandria database"}, "values": {"host_band_gap_eV": 4.97, "stable_charges": [6, 5, 2, 1, 0], "further_charges_may_be_stable": true, "transition_levels": [{"charges": "+6/+5", "above_valence_band_eV": 2.03, "below_conduction_band_eV": 2.94}, {"charges": "+5/+2", "above_valence_band_eV": 2.73, "below_conduction_band_eV": 2.24}, {"charges": "+2/+1", "above_valence_band_eV": 3.34, "below_conduction_band_eV": 1.62}, {"charges": "+1/0", "above_valence_band_eV": 4.08, "below_conduction_band_eV": 0.88}]}, "ground_state": {"method": "r²SCAN", "program": "our DFT code", "energy_above_hull_meV_per_atom": 25, "magnetic_order": "none"}, "notes_on_the_results": {"notes": ["From another starting structure this defect rearranged the whole cell, so a lower form exists, its energies are upper limits, and its levels may be wrong.", "VASP then ran HSE06 on seven of the defect's structures and on the perfect cell, with the atoms held. Those are the states that were stable in r²SCAN or might become so, with any other spin that lay lowest in PBEsol but that neither of the two could hold, and the hybrid hasn't tested any other charge. The valence-band top is the perfect cell's highest level, moved by r²SCAN's step from its k-point to the true top, and the gap of 5.0 eV is HSE06's by our DFT code. These values leave out spin–orbit coupling, which narrows the ground state's gap by 0.15 eV.", "As the Fermi level rises through the gap, the defect's charge goes from +6 to +5, then +2, then +1, then 0. (+6/+5) lies 2.03 eV above the valence-band top and 2.94 eV below the conduction-band bottom. (+5/+2) lies 2.73 eV above the valence-band top and 2.24 eV below the conduction-band bottom. It takes more than one electron at once (negative U), and there the charge +4 lies 0.02 eV higher and +3 lies 0.40 eV higher. (+2/+1) lies 3.34 eV above the valence-band top and 1.62 eV below the conduction-band bottom. (+1/0) lies 4.08 eV above the valence-band top and 0.88 eV below the conduction-band bottom. No negative state was found to be stable in the gap.", "Counting from the valence-band top, the study from r²SCAN's energies, in the same gap, has (+6/+5) at 2.21 eV; (+5/+4) at 2.75 eV; (+4/+2) at 2.81 eV; (+2/+1) at 3.36 eV; (+1/0) at 3.98 eV.", "At a charge of +5, with one unpaired electron and 82% of the atoms' spin on one W, it has 6 O at 1.93 to 2.06 Å, and 2 O atoms have moved 0.7 to 0.9 Å towards it. At a charge of +2, it has 6 O at 1.94 to 2.26 Å. At a charge of +6, it has 6 O at 1.84 to 2.00 Å, and 2 O atoms have moved 0.8 to 1.0 Å towards it. At a charge of +1, with one unpaired electron and 76% of the atoms' spin on one W, it has 6 O at 2.06 to 2.27 Å and 1 W at 2.50 Å. At a charge of 0, it has 6 O at 2.05 to 2.29 Å and 1 W at 2.45 Å.", "At a charge of +6, HSE06 leaves a force of 0.9 eV/Å, net of any in the perfect cell, on an atom, so that state might gain up to some tenths of an eV by relaxing.", "At a charge of +6 at least one starting structure didn't settle, or rearranged the whole cell, and is left out. Where W has a partly filled d or f shell, its levels are less sure, since its structures and spins come from semilocal functionals, and a hybrid too can misplace such a shell. No run was made at a negative charge, since the search stops where PBEsol shows no level of the defect's own for more electrons, so such a state isn't ruled out. At a charge of +6 the correction for the cell's size is 4.8 eV. It takes the charge as a point, and hasn't been tested here at so high a charge, so what rests on that state is less sure than usual.", "The remaining notes are on the crystal's structure and ground state.", "The crystal lies 25 meV per atom above another structure of this formula, a measured one (COD 7712111) in space group P2/c.", "The ground state's band edges weren't searched for again with spin–orbit coupling, so its gap with that may be too wide."], "on_the_method": {"known_error": "This sort of defect wasn't checked systematically, but donors' levels deeper than 0.1 eV were 0.3 eV from measured ones on average, and anion vacancies' 0.5 eV."}}, "run_times": {"this_property": ["Our DFT code, r²SCAN single point (36 atoms, 24 k-points): 34 s on 4 vCPUs (AMD EPYC).", "Our DFT code, HSE06 single point with band energies (36 atoms, 18 k-points, bands at 3 k-points): 5.7 min on 16 vCPUs (AMD EPYC).", "Our DFT code, r²SCAN single point with band energies (36 atoms, 54 k-points, bands at 4 k-points): 16 s on 16 vCPUs (AMD EPYC).", "Our DFT code, r²SCAN DFPT Γ-point phonons, permittivity and Born charges with their ground state (36 atoms, 24 k-points, further k-points of its own for the field's response): 3.0 min on 16 vCPUs (AMD EPYC).", "pydefect, finite-size charge corrections, 33 runs: 2 to 3 s each on 4 vCPUs (AMD EPYC), summing to 76 s.", "Its runs, timed or not, include those on the perfect crystal, and the semilocal search for the defect's structures."]}}